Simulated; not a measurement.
{"step": "Si–H + H′₂ → Si–H′ + HH′", "site": "a dangling bond on Si, backed by two O and one Si", "place": "0.9 Å into the amorphous SiO₂ from interface 1, Si(001) under SiO₂", "stack": "SiO₂ on Si(001) (model 2)", "series": ["a molecule that takes the H off one passivated site (at H134, a dangling bond on Si, backed by two O and one Si) in a stack of SiO₂ on Si(001) (model 2), by the molecule", "the step X–H + H′₂ → X–H′ + HH′ (X is the site's own atom), at the dangling bonds in a stack of SiO₂ on Si(001) (model 2)"], "model": "The clean cell has 257 atoms and is 12.2 × 12.2 Å in the plane. It repeats 18 Å of Si and 12 Å of amorphous SiO₂, with no vacuum. In the plane the Si has r²SCAN's lattice constant (a = 5.444 Å). The film is one small, fully bonded network of about 2.2 g/cm³, which stands in for the glass. The channel's atoms with one, two and three bonds to O number 5, 4 and 3 at interface 1, and 3, 4 and 5 at interface 2. The cell is one of 48 networks that were annealed by switching bonds under a model of springs, with six H atoms on chosen sorts of site. The learned potential PET-MAD relaxed the lowest, and r²SCAN chose among eight for a low energy, a clean gap, a small field in the channel and a usual density. The cell was aged until 47 anneals and pushes with PET-MAD proposed nothing that r²SCAN put 0.01 eV lower. r²SCAN then relaxed its atoms and its period. A real interface has many local structures, and this is only one.", "method": "Plane-wave PAW DFT in our DFT code, with waves that fade out about a cutoff of 510 eV and end at 561, the one k-point (¼, ¼, ¼) and 0.01 eV of Gaussian smearing. A model of springs sketched routes for this step, with its possible partners and the sides from which they meet. PET-MAD and another learned potential followed those, and proposed 2 routes. The meta-GGA r²SCAN took a single point at each one's top, and relaxed the ends of each, with all atoms free in a fixed lattice. It ran a climbing-image nudged elastic band of five inner images on 1 of them. The screened hybrid HSE06 then relaxed that route's ends and band again. The values in the double range-separated hybrid HISS are single points on HSE06's structures. The values in r²SCAN+rVV10 and the GGA RPBE are single points on r²SCAN's structures. The periodic images of each stage's fitted dipole are removed by this study's own model of layered dielectrics. Every functional's start, top and end were solved with a search for lower electronic states. This is one step at one site of one model, and another mechanism can be lower. The energies have no vibrations, tunnelling or temperature.", "known_errors": "Against 10 measured activation energies of H₂'s reaction with dangling bonds and of the H's loss, with zero-point terms, HSE06 was 0.35 eV off on average (16% of their size). That missed our marks, but beat predicting no change between like cases. The others' mean misses were: HISS 0.36 eV (17%), r²SCAN 0.39 eV (18%). At the Si and Ge of a channel, its barriers counted from H₂ in the gas were on average 0.33 eV too low (21%), and its energies to free an H atom 0.48 eV too high (18%). Some of the measured barriers count from H₂ dissolved in the oxide, which could move that first error by 0.1 eV (6%) either way. Those are all in Si, SiGe, SiC or SiO₂, and no other material's, passivant's or step's energy was checked. In 162 cases drawn at random, a wider search from another seed found a top over 0.1 eV lower in r²SCAN for 11, by up to 1.05 eV (65% of its barrier). In 124 cases, VASP's r²SCAN barrier on the same structures differed by 0.01 eV on average (0.9%).", "conventions": "The reaction energy is the end's less the start's. Each is this route's own local minimum, with the reactants or the products side by side, and their lowest form can lie well under it. Atoms keep their numbers in the clean stack, but for added ones and the site's own H, which follow those, and z runs across the layers. Each near atom is given in one periodic image, so a bond may cross the cell's edge. An IAO charge is an atom's charge in our DFT code's intrinsic atomic orbitals.", "bonds_in_HSE06": {"broken": ["Si133–H258", "H259–H260"], "formed": ["Si133–H259", "H258–H260"]}, "barrier_eV": {"HSE06": 2.29, "HISS": 2.45, "r²SCAN": 2.24, "r²SCAN+rVV10": 2.23, "RPBE": 2.28}, "reverse_barrier_eV": {"HSE06": 2.4, "HISS": 2.54, "r²SCAN": 2.35, "r²SCAN+rVV10": 2.34, "RPBE": 2.48}, "reaction_energy_eV": {"HSE06": -0.11, "HISS": -0.1, "r²SCAN": -0.11, "r²SCAN+rVV10": -0.11, "RPBE": -0.2}, "eV over the neutral passivated site alone and H₂ in the gas": {"start": {"HSE06": 0.12, "HISS": 0.09, "r²SCAN": 0.08, "r²SCAN+rVV10": -0.01, "RPBE": 0.3}, "top": {"HSE06": 2.41, "HISS": 2.54, "r²SCAN": 2.32, "r²SCAN+rVV10": 2.22, "RPBE": 2.58}, "end": {"HSE06": 0.01, "HISS": 0.0, "r²SCAN": -0.03, "r²SCAN+rVV10": -0.12, "RPBE": 0.1}}, "agreement_of_the_functionals": {"spread_of_the_barrier": "0.22 eV, or 10% of HSE06's barrier", "all_give_the_reaction_energy_one_sign": true}, "paths": {"HSE06": {"distance_along_it_angstrom": [0.0, 1.03, 3.15, 4.83, 6.66, 8.38, 10.26], "uncorrected_energy_eV": [0.0, 0.01, 0.42, 2.29, 0.36, -0.05, -0.11], "lengths_angstrom": {"Si133–H258": [1.47, 1.48, 1.47, 1.71, 2.97, 3.6, 3.75], "Si133–H259": [3.28, 3.75, 2.83, 1.73, 1.48, 1.48, 1.48], "H258–H260": [2.64, 1.95, 1.88, 0.96, 0.74, 0.74, 0.74], "H259–H260": [0.74, 0.74, 0.74, 1.16, 1.79, 2.12, 2.94]}}, "r²SCAN": {"distance_along_it_angstrom": [0.0, 1.05, 3.17, 4.84, 6.67, 8.53, 10.14], "uncorrected_energy_eV": [0.0, 0.01, 0.39, 2.24, 0.35, -0.05, -0.11], "lengths_angstrom": {"Si133–H258": [1.47, 1.47, 1.47, 1.72, 2.99, 3.65, 3.84], "Si133–H259": [3.32, 3.55, 2.83, 1.73, 1.48, 1.48, 1.48], "H258–H260": [2.64, 2.27, 1.88, 0.97, 0.74, 0.74, 0.74], "H259–H260": [0.74, 0.74, 0.74, 1.15, 1.79, 2.26, 3.04]}}}, "hydrogen's_vibrations_in_r²SCAN": {"moving_atoms_with_all_others_held": ["H258", "H259", "H260"], "harmonic_modes_per_cm": {"start": [149, 191, 238, 268, 394, 813, 851, 2237, 4427], "top": ["1182i", 434, 637, 841, 1126, 1275, 1513, 1874, 2117], "end": [100, 148, 185, 206, 231, 808, 841, 2186, 4407]}, "zero_point_energy_to_add_eV": {"barrier": {"H": 0.015, "D": 0.011}, "reverse_barrier": {"H": 0.044, "D": 0.031}, "reaction_energy": {"H": -0.028, "D": -0.02}}}, "rates": {"about": "Estimates as (kT/h) exp(−barrier/kT), with any zero-point term above, and with no entropy or tunnelling. They are for atoms that already lie as at that end, so the supply of a reactant isn't in them. A barrier under 0.15 eV has none, nor has a path with no top between its ends, or an end that is held or that lies over a dip. The isotope ratio is from the harmonic partition functions of the modes above. An error of 0.1 eV is a factor of 18 at 125 °C, and of 6 at 400 °C.", "forward at 125 °C": {"log10_per_second": {"HSE06": -16.3, "HISS": -18.3, "r²SCAN": -15.6, "r²SCAN+rVV10": -15.5, "RPBE": -16.1}, "spread_in_decades": 2.8, "rate_over_that_with_D_for_every_moving_H": 2.1}, "forward at 400 °C": {"log10_per_second": {"HSE06": -4.1, "HISS": -5.3, "r²SCAN": -3.7, "r²SCAN+rVV10": -3.7, "RPBE": -4.0}, "spread_in_decades": 1.6, "rate_over_that_with_D_for_every_moving_H": 2.1}, "reverse at 125 °C": {"log10_per_second": {"HSE06": -18.0, "HISS": -19.8, "r²SCAN": -17.4, "r²SCAN+rVV10": -17.3, "RPBE": -19.0}, "spread_in_decades": 2.5, "rate_over_that_with_D_for_every_moving_H": 1.9}, "reverse at 400 °C": {"log10_per_second": {"HSE06": -5.2, "HISS": -6.2, "r²SCAN": -4.8, "r²SCAN+rVV10": -4.7, "RPBE": -5.7}, "spread_in_decades": 1.5, "rate_over_that_with_D_for_every_moving_H": 2.0}}, "electrons_in_HSE06": {"gap of Si, eV": 1.13, "start": {"iao_charges": {"H258": -0.16, "H259": -0.03, "H260": 0.02, "Si133": 1.18}}, "top": {"iao_charges": {"H258": -0.09, "H259": -0.23, "H260": 0.14, "Si133": 1.2}}, "end": {"iao_charges": {"H258": -0.01, "H259": -0.15, "H260": 0.01, "Si133": 1.17}}}, "ends_in_HSE06": {"start": [{"atom": "H258", "bonds_angstrom": {"Si133": 1.473}}, {"atom": "H259", "bonds_angstrom": {"H260": 0.743}}, {"atom": "H260", "bonds_angstrom": {"H259": 0.743}}, {"atom": "Si133", "bonds_angstrom": {"H258": 1.473, "O234": 1.636, "O215": 1.648, "Si126": 2.443}, "bond_angles_degrees": [101.4, 105.6, 106.3, 109.7, 114.9, 117.6]}], "end": [{"atom": "H258", "bonds_angstrom": {"H260": 0.744}}, {"atom": "H259", "bonds_angstrom": {"Si133": 1.479}}, {"atom": "H260", "bonds_angstrom": {"H258": 0.744}}, {"atom": "Si133", "bonds_angstrom": {"H259": 1.479, "O234": 1.637, "O215": 1.645, "Si126": 2.45}, "bond_angles_degrees": [102.4, 105.2, 106.9, 109.2, 115.2, 116.7]}]}, "near_atoms_in_HSE06_angstrom": {"start": {"H260": [-0.76, -0.56, 2.13], "H258": [0.57, -0.09, -0.1], "H259": [-0.69, -0.08, 1.57], "Si133": [0.68, -0.94, -1.29], "O244": [0.4, 2.37, -0.34], "O234": [-0.38, -2.17, -1.07], "Si146": [-0.64, 2.26, -1.58], "O215": [2.22, -1.53, -1.27], "Si126": [0.09, 0.62, -3.07], "O220": [-2.12, 2.01, -0.96], "Si9": [-1.26, -2.97, 0.05], "O243": [-2.59, -2.1, 0.38], "O233": [-3.43, 0.37, 0.6], "O197": [-2.13, 2.36, 1.65], "Si162": [-3.01, 1.91, 0.38], "O211": [3.25, 0.81, -1.42], "O246": [-0.34, -3.36, 1.34], "Si153": [3.61, -0.72, -1.08], "O225": [4.32, -0.73, 0.36], "O203": [-0.33, -0.48, 4.45], "O245": [-0.94, 2.03, 4.03], "O250": [1.55, 1.28, 4.22], "Si158": [0.07, 1.05, 4.8], "O256": [1.22, -2.69, -4.18], "O240": [4.05, 1.38, 3.23], "O216": [1.59, -4.13, 2.99], "O231": [-1.05, -2.99, 4.4], "Si144": [-0.63, -1.76, 5.36], "Si170": [5.54, -1.46, 1.13], "O207": [5.06, -2.99, 1.24], "O222": [5.63, -0.72, 2.57]}, "top, those over 0.1 Å from the start": {"H260": [0.0, 0.0, 0.0], "H258": [0.91, -0.17, 0.25], "H259": [-0.86, -0.06, -0.77], "Si133": [0.56, -0.91, -1.25], "O234": [-0.27, -2.29, -0.96], "O215": [2.14, -1.45, -1.18], "O220": [-2.16, 2.19, -0.97], "O246": [-0.39, -3.42, 1.42]}, "end, those over 0.1 Å from the start": {"H260": [1.6, -1.19, 2.43], "H258": [2.27, -1.05, 2.13], "H259": [0.4, -0.11, -0.03], "O215": [2.18, -1.48, -1.17]}}, "run_times": ["r²SCAN relaxation in our DFT code (257 atoms): 65 s on 16 vCPUs (AMD EPYC).", "r²SCAN single point with a search for lower states in our DFT code, 4 runs (257 to 259 atoms): 113 to 257 s each on 16 vCPUs (AMD EPYC, Intel Xeon).", "sketches of the reaction's routes from a model of springs: 4 s on 2 vCPUs (AMD EPYC).", "searches for saddles and their ends with a learned potential, and not DFT (259 atoms): 29 s on one shared H100.", "r²SCAN single point in our DFT code, 2 runs (259 atoms): 35 to 41 s each on 16 vCPUs (AMD EPYC).", "r²SCAN relaxation of a reaction's end in our DFT code, 4 runs (259 atoms): 83 to 240 s each on 16 vCPUs (AMD EPYC, Intel Xeon).", "search of the reaction's routes with the learned potential PET-MAD (259 atoms): 828 s on 16 vCPUs (Intel Xeon).", "r²SCAN elastic band in our DFT code (259 atoms): 1,234 s on 16 vCPUs (AMD EPYC).", "HSE06 relaxation in our DFT code (257 atoms): 22 s on one H200.", "HSE06 single point with a search for lower states in our DFT code (257 atoms): 37 s on one H200.", "HSE06 relaxation of a reaction's end in our DFT code, 2 runs (259 atoms): 416 to 639 s each on 16 vCPUs (AMD EPYC, AMD EPYC 9755).", "HSE06 elastic band in our DFT code (259 atoms): 2,189 s on 32 vCPUs (AMD EPYC).", "HSE06 single point with a search for lower states in our DFT code, 3 runs (259 atoms): 1,008 to 1,563 s each on 32 vCPUs (AMD EPYC 9755, Intel Xeon).", "HISS single point with a search for lower states in our DFT code, 3 runs (259 atoms): 1,128 to 2,243 s each on 32 vCPUs (AMD EPYC 9755, Intel Xeon).", "HISS single point with a search for lower states in our DFT code (257 atoms): 46 s on one H200.", "RPBE single point with a search for lower states in our DFT code, 4 runs (257 to 259 atoms): 91 to 255 s each on 16 vCPUs (AMD EPYC, Intel Xeon).", "r²SCAN+rVV10 single point with a search for lower states in our DFT code, 4 runs (257 to 259 atoms): 117 to 342 s each on 16 vCPUs (AMD EPYC, Intel Xeon).", "r²SCAN displacements of hydrogen in our DFT code, 3 runs (259 atoms): 394 to 519 s each on 16 vCPUs (AMD EPYC)."]}